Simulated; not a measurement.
{"formula": "CrCoAs2", "space_group": "Pmn2_1", "property": "relaxed structure and formation energy", "method": {"name": "r²SCAN", "program": "dft", "known_error": "On magnetic metals in our tests, it missed measured formation enthalpies by 0.08 eV per atom and volumes by 2% on average. Its competing phases and elements may have used any of our builds. Put on one zero, their energies agreed within 0.13 meV per atom in nine of ten, but about one magnetic run in fifty ended in another state."}, "notes": ["A learned potential took the relaxation's first steps, and DFT finished it. No distortion of lower symmetry was looked for, except any that an order of spins or orbitals brings, so the crystal may be unstable against one.", "The hull is built from a list of measured and predicted phases of these elements, in the same method. Most of those were relaxed by a learned potential and then loosely by DFT, which in a few left the potential's cell as it was.", "In our tests the cohesive energies of 22 transition metals missed by 0.4 eV per atom on average, and a compound carries its elements' errors in proportion.", "The states at the Fermi level are averaged over about 0.1 eV.", "A label such as As1 counts that element's sites, in the structure's order.", "r²SCAN puts the magnetic metals Cr, Fe and Co too low in energy beside many of their compounds, so one that has been made can seem unstable, most of all where that element is among its competing phases. In our tests, the formation energies of CoSb, Co₂P, Zr₂Co, HfCo₂, FeGe, FeSi and Cr₃Si lay about 0.1 to 0.2 eV per atom above measured ones, but those of Pt's alloys with Cr or Fe (CrPt₃, FePt, FePt₃ and Fe₃Pt) lay about as far below.", "r²SCAN can give a metal moments that are too large, or that the real one lacks, and can choose the wrong order."], "values": {"formation_energy_eV_per_atom": -0.258, "energy_above_hull_meV_per_atom": 48, "cohesive_energy_eV_per_atom": 3.75, "band_gap_eV": 0.0, "states_at_fermi_level_per_eV_per_atom": 0.39, "unenhanced_sommerfeld_coefficient_mJ_per_K2_per_mol_of_atoms": 0.92, "density_g_per_cm3": 7.16, "volume_Å3_per_atom": 15.11, "magnetic_order": "ferromagnetic", "kind_of_order_is_decided_in_this_method": true, "net_moment_μB_per_formula_unit": 3.37, "dimensions_of_bonding": 3, "is_polar": true, "nearest_neighbours_Å": {"Co–As": 2.44, "Cr–As": 2.44}, "neighbours": {"Cr": "6 As at 2.44 to 2.52 Å and 2 Co at 2.64 and 2.65 Å [CrAs₆ octahedron, angles 80 to 94°]", "Co": "6 As (4 at 2.44, 1 at 2.51 and 1 at 2.58 Å) and 2 Cr at 2.64 and 2.65 Å [CoAs₆ octahedron, angles 80 to 98°]", "As1": "3 Co (2 at 2.44 and 1 at 2.51 Å) and 3 Cr (1 at 2.50 and 2 at 2.52 Å)", "As2": "3 Co (2 at 2.44 and 1 at 2.58 Å) and 3 Cr (1 at 2.44 and 2 at 2.51 Å)"}, "shortest_distances_of_other_pairs_Å": {"Cr–Cr": 3.67, "Co–Co": 3.67}, "lowest_mixture_of_other_formulas": [{"formula": "CrAs", "space_group": "P6_3/mmc", "share_of_atoms": 0.5, "formation_energy_eV_per_atom": -0.404, "structure_is_from": "the Materials Project"}, {"formula": "CoAs2", "space_group": "P2_1/c", "share_of_atoms": 0.375, "formation_energy_eV_per_atom": -0.277, "structure_is_from": "the Materials Project"}, {"formula": "Co", "share_of_atoms": 0.125}], "energy_above_that_mixture_meV_per_atom": 48}, "structure": {"cell": {"a": 3.671, "b": 5.265, "c": 6.255}, "sites": [["Cr", "2a", 0, 0.2457, 0], ["Co", "2a", 0, 0.7474, 0.0396], ["As", "2a", 0, 0.0372, 0.3587], ["As", "2a", 0, 0.5092, 0.6788]], "relaxed_in": "r²SCAN", "before_relaxation": {"source": "a calculated one from the Open Quantum Materials Database", "space_group": "Pmn2_1", "cell": {"a": 3.528, "b": 5.399, "c": 6.037}, "sites": [["Cr", "2a", 0, 0.2414, 0], ["Co", "2a", 0, 0.7497, 0.1004], ["As", "2a", 0, 0.0623, 0.3826], ["As", "2a", 0, 0.5395, 0.7123]]}}, "notes_on_the_results": {"notes": ["Through its 6 As, Cr shares faces with 2 Co, edges with 2 Cr and 4 Co, and corners with 8 Cr (Cr–As–Cr 125 to 131°) and 4 Co. Through its 6 As, Co shares faces with 2 Cr, edges with 4 Cr and 2 Co, and corners with 4 Cr and 8 Co (Co–As–Co 126 to 131°).", "The formation energy is relative to antiferromagnetic bcc Cr, ferromagnetic fcc Co (lower in r²SCAN than its usual form) and black As (not its usual form).", "Another structure of this formula, one from OQMD in space group Pmn2_1 too, with much the same sites but 4% smaller in volume, lies 23 meV per atom above the crystal."]}, "run_times": {"relaxation_and_ground_state": ["The learned potential PET-OMat, first guess at the structure, which DFT may not use (8 atoms): 10 s on 4 vCPUs (AMD EPYC).", "r²SCAN single point, 6 runs: from 14 s (8 atoms, 90 k-points, spin-polarised) to 41 s (8 atoms, 360 k-points, spin-polarised, light settings) on 4 vCPUs (AMD EPYC), summing to 2.6 min.", "r²SCAN single point, 17 runs (spin-polarised): from 15 s (8 atoms, 360 k-points, light settings) to 48 s (16 atoms, 360 k-points) on 16 vCPUs, summing to 6.3 min.", "r²SCAN relaxation, 8 runs (spin-polarised): from 29 s (8 atoms, 320 k-points, 8 steps) to 73 s (16 atoms, 175 k-points, 11 steps) on 16 vCPUs (AMD EPYC), summing to 7.0 min.", "r²SCAN single point with band energies (8 atoms, 700 k-points, bands at 310 k-points, spin-polarised): 31 s on 16 vCPUs (AMD EPYC).", "Together these used 3.9 vCPU-hours."]}}